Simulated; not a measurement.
{"formula": "La6Co3Te", "space_group": "P2_1/m", "property": "relaxed structure and formation energy", "method": {"name": "r²SCAN", "program": "dft", "known_error": "On alloys and other crystals with few anions or none in our tests, it missed measured formation enthalpies by 0.05 eV per atom and volumes by 1.5% on average. Its competing phases and elements may have used any of our builds. Put on one zero, their energies agreed within 0.13 meV per atom in nine of ten, but about one magnetic run in fifty ended in another state."}, "notes": ["A learned potential took the relaxation's first steps, and DFT finished it. No distortion of lower symmetry was looked for, except any that an order of spins or orbitals brings, so the crystal may be unstable against one.", "The values with spin–orbit coupling rest on a further run, with no atom moved. All the others leave it out.", "The hull is built from a list of measured and predicted phases of these elements, in the same method. Most of those were relaxed by a learned potential and then loosely by DFT, which in a few left the potential's cell as it was.", "In our tests the cohesive energies of 22 transition metals missed by 0.4 eV per atom on average, and a compound carries its elements' errors in proportion.", "The states at the Fermi level are averaged over about 0.1 eV.", "A label such as La1 counts that element's sites, in the structure's order.", "Our list of phases has no other structure of this formula, so none was compared."], "values": {"formation_energy_eV_per_atom": -0.313, "energy_above_hull_meV_per_atom": 109, "cohesive_energy_eV_per_atom": 4.32, "band_gap_eV": 0.0, "states_at_fermi_level_per_eV_per_atom": 0.68, "unenhanced_sommerfeld_coefficient_mJ_per_K2_per_mol_of_atoms": 1.61, "density_g_per_cm3": 6.63, "volume_Å3_per_atom": 28.49, "magnetic_order": "none", "formation_energy_with_spin_orbit_eV_per_atom": -0.312, "band_gap_with_spin_orbit_eV": 0.0, "states_at_fermi_level_with_spin_orbit_per_eV_per_atom": 0.68, "dimensions_of_bonding": 3, "is_polar": false, "nearest_neighbours_Å": {"La–Co": 2.55, "La–Te": 3.37}, "neighbours": {"La1": "4 Co (2 at 2.74, 1 at 2.86 and 1 at 3.18 Å) and 6 La at 3.47 to 3.67 Å", "La2": "4 Co (2 at 2.61, 1 at 3.01 and 1 at 3.16 Å, the nearest two 103° apart) and 5 La (1 at 3.58, 2 at 3.78 and 2 at 3.81 Å)", "La3": "2 Co at 2.71 Å (98° apart), 3 Te (2 at 3.37 and 1 at 3.42 Å) and 7 La at 3.55 to 4.09 Å", "La4": "3 Co (1 at 2.85 and 2 at 2.88 Å), 2 Te at 3.43 Å and 4 La (1 at 3.54, 1 at 3.82 and 2 at 3.86 Å)", "La5": "4 Co (2 at 2.55, 1 at 3.43 and 1 at 3.80 Å, the nearest two 107° apart), 6 La at 3.54 to 3.85 Å and 1 Te at 3.94 Å", "La6": "3 Co (2 at 2.85 and 1 at 3.01 Å), 2 Te at 3.45 Å and 10 La at 3.58 to 4.21 Å", "Co1": "6 La at 2.61 to 3.16 Å [octahedron, uneven bonds, angles 80 to 109°]", "Co2": "6 La at 2.55 to 3.01 Å [octahedron, uneven bonds, angles 81 to 107°]", "Co3": "7 La at 2.71 to 3.43 Å", "Te": "8 La (7 at 3.37 to 3.45 and 1 at 3.94 Å)"}, "lowest_mixture_of_other_formulas": [{"formula": "La3CoTe", "space_group": "Pnma", "share_of_atoms": 0.5, "formation_energy_eV_per_atom": -0.779, "structure_is_by_analogy": true}, {"formula": "LaCo", "space_group": "P6_3/mmc", "share_of_atoms": 0.333, "formation_energy_eV_per_atom": -0.07, "structure_is_from": "our own calculations"}, {"formula": "La4Co", "space_group": "I4_1/amd", "share_of_atoms": 0.167, "formation_energy_eV_per_atom": -0.05, "structure_is_from": "Alexandria"}], "energy_above_that_mixture_meV_per_atom": 109}, "structure": {"cell": {"a": 11.9, "b": 4.09, "c": 12.301, "beta": 107.89}, "sites": [["La", "2e", 0.0294, 0.25, 0.3979], ["La", "2e", 0.1, 0.25, 0.9387], ["La", "2e", 0.3373, 0.25, 0.5446], ["La", "2e", 0.5834, 0.25, 0.916], ["La", "2e", 0.7246, 0.25, 0.2144], ["La", "2e", 0.8048, 0.25, 0.7473], ["Co", "2e", 0.0245, 0.25, 0.164], ["Co", "2e", 0.3429, 0.25, 0.9124], ["Co", "2e", 0.8192, 0.25, 0.5075], ["Te", "2e", 0.4404, 0.25, 0.3143]], "relaxed_in": "r²SCAN", "before_relaxation": {"source": "a calculated one from the Alexandria database", "space_group": "P2_1/m", "cell": {"a": 11.676, "b": 4.122, "c": 12.358, "beta": 105.63}, "sites": [["La", "2e", 0.0076, 0.25, 0.3852], ["La", "2e", 0.1086, 0.25, 0.9535], ["La", "2e", 0.3309, 0.25, 0.5393], ["La", "2e", 0.5798, 0.25, 0.9071], ["La", "2e", 0.7147, 0.25, 0.2084], ["La", "2e", 0.8036, 0.25, 0.7394], ["Co", "2e", 0.0246, 0.25, 0.1651], ["Co", "2e", 0.3487, 0.25, 0.9283], ["Co", "2e", 0.8313, 0.25, 0.5146], ["Te", "2e", 0.4489, 0.25, 0.3191]]}}, "notes_on_the_results": {"notes": ["Through its 3 Te, La3 shares edges with 4 La, and corners with 13 La (La–Te–La 63 to 162°). Through their 2 Te, La4 and La6 each share edges with 2 La, and corners with 10 La (La–Te–La 67 to 162°). Through its 1 Te, La5 shares corners with 7 La (La–Te–La 63 to 145°). That count leaves out Co.", "The formation energy is relative to double hcp La, ferromagnetic fcc Co (lower in r²SCAN than its usual form) and trigonal Te.", "No lower state came from starting with parallel spins."]}, "run_times": {"relaxation_and_ground_state": ["The learned potential PET-OMat, first guess at the structure, which DFT may not use (20 atoms): 11 s on 4 vCPUs (AMD EPYC).", "r²SCAN single point (20 atoms, 18 k-points, spin-polarised): 80 s on 4 vCPUs (Intel Xeon).", "r²SCAN single point, 4 runs (20 atoms): from 13 s (60 k-points, light settings) to 67 s (60 k-points, spin-polarised, light settings) on 16 vCPUs, summing to 3.2 min.", "r²SCAN relaxation (20 atoms, 72 k-points, 7 steps): 33 s on 16 vCPUs (AMD EPYC).", "r²SCAN single point with band energies (20 atoms, 90 k-points, bands at 148 k-points): 39 s on 16 vCPUs (AMD EPYC).", "r²SCAN single point with density of states (20 atoms, 36 k-points, 288-point k-mesh for the density of states): 29 s on 16 vCPUs (AMD EPYC).", "r²SCAN+SOC single point with density of states (20 atoms, 36 k-points, 288-point k-mesh for the density of states): 3.3 min on 16 vCPUs (Intel Xeon).", "Together these used 2.3 vCPU-hours."]}}